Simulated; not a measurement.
{"formula": "CaHfZn17", "space_group": "R3m", "property": "plasma frequency and Fermi velocity", "method": {"name": "r²SCAN", "program": "The DFT code and BoltzTraP2 26.3.1", "known_error": "In our tests on 28 metals, its plasma frequencies missed the measured ones by 13% in the median and were mostly too high, most of all in the magnets Fe and FeSn, at 1.7 and 2.6 times the measured."}, "notes": ["BoltzTraP2 interpolated the bands from 552 irreducible k-points. The sums over the Fermi surface are at 300 K, without spin–orbit coupling. The plasma frequency is Drude's, unscreened. All electrons are taken to have one mean free path λ, which isn't calculated. Correlations that make electrons heavier are left out."], "values": {"plasma_frequency_eV": 3.9, "rms_fermi_velocity_1e5_m_per_s": 6.34, "resistivity_times_mean_free_path_1e-16_ohm_m2": 21.6, "lowest_plasma_frequency_eV": 3.88, "highest_plasma_frequency_eV": 3.93, "resistivity_times_mean_free_path_along_best_axis_1e-16_ohm_m2": 21.6, "resistivity_times_mean_free_path_along_worst_axis_1e-16_ohm_m2": 21.6}, "structure": {"cell": {"a": 8.781, "c": 12.913}, "sites": [["Ca", "3a", 0, 0, 0.0001], ["Hf", "3a", 0, 0, 0.3326], ["Zn", "3a", 0, 0, 0.5596], ["Zn", "3a", 0, 0, 0.7597], ["Zn", "9b", 0.167, 0.833, 0.1485], ["Zn", "9b", 0.1695, 0.8305, 0.4983], ["Zn", "9b", 0.1768, 0.8232, 0.8442], ["Zn", "18c", 0.035, 0.3655, 0.3307]], "relaxed_in": "r²SCAN", "starting_structure": "a calculated one from the Alexandria database"}, "ground_state": {"method": "r²SCAN", "program": "dft", "energy_above_hull_meV_per_atom": 32, "magnetic_order": "none"}, "notes_on_the_results": {"notes": ["The plasma frequency is 3.88 eV in the ab plane and 3.93 along c, with a root mean square of 3.90. On their own k-mesh, these sums have 0.22 states per eV and atom at the Fermi level."]}, "run_times": {"this_property": ["r²SCAN single point with band energies, 7 runs (19 atoms, 175 k-points): from 18 s (bands at 98 k-points) to 3.5 min (bands at 552 k-points) on 16 vCPUs, summing to 12 min.", "BoltzTraP2, band interpolation and Boltzmann transport, 4 runs (19 atoms, 6 bands): from 4 s (44 irreducible k-points) to 7 s (552 irreducible k-points) on 4 vCPUs (AMD EPYC), summing to 21 s.", "Together these used 3.1 vCPU-hours."]}}